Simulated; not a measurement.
{"property": "capture of carriers at a defect's level", "host": "monoclinic HfO₂", "formula": "HfO2", "space_group": "P2_1/c", "defect": "Ba on a site of Hf next to Si on a site of Hf", "symbol": "Ba_Hf–Si_Hf", "level": "(0/-1)", "series": ["Capture at the levels of Ba_Hf–Si_Hf in monoclinic HfO₂", "Capture at the (0/-1) level of Ba_Hf in monoclinic HfO₂, alone and with a neighbouring defect", "Capture at the (0/-1) level of Si_Hf in monoclinic HfO₂, alone and with a neighbouring defect"], "method": "Every value is calculated by DFT, and not measured, in our plane-wave PAW DFT code. Each is under its method's name: the screened hybrid HSE06; DD-r²SCAN, which is r²SCAN with a share of 1/ε∞ = 0.22 of unscreened exact exchange; the middle-range hybrid HISS; or plain r²SCAN, whose gap is too narrow. The cell has 144 sites, on r²SCAN's lattice, with one mean-value k-point and smooth cutoffs centred on 510 eV (HSE06 and HISS) and 540 eV (DD-r²SCAN and r²SCAN). Each charge's start came from a search of many sites, shapes and spins in r²SCAN and HSE06, on an earlier build. HSE06 relaxed those starts. To find two states that a downhill path joins, one charge's structure is then given the other charge and relaxed. Each method relaxed both states at those spins, and followed each along the line through the minima, with closed shells kept unpolarised. Lower electronic states were searched for at both minima's structures, and not at the other points. The points take a looser SCF tolerance than the default, which moved a test's energy by under 0.2 meV. Where the carrier leaves its orbital on the defect, the difference of the two curves is extended as a straight line. Levels have Kumagai and Oba's correction (Phys. Rev. B 89, 195205), and count from that method's own band edges. The ions beyond the cell are added, as a second vibration that a point charge displaces, to the relaxation energies, Huang–Rhys factors, light, barriers and cross-sections. Cross-sections follow Alkauskas, Yan and Van de Walle (Phys. Rev. B 90, 075202), on each method's anharmonic curves. All take HSE06's electron–phonon coupling with the bands within 26 meV of the edge, uncorrected for the cell's charge, and a point charge's Sommerfeld factor at HSE06's harmonic mean mass. That analysis is by our own code. There is no spin–orbit coupling, dispersion term, vibrational entropy or narrowing of the gap by vibrations.", "lab_check": {"result": "This kind missed most of the marks that were set before it was compared with measurements. Only its levels passed. The figures are HSE06's, mostly for Si, Ge and GaN, and no gate oxide or silicon nitride was checked.", "levels": "Passed in HSE06 and DD-r²SCAN, and missed in the other two. 55 of 57 were found, and missed by 0.13 eV on average (10% of the gap), and by up to 0.67. DD-r²SCAN's missed by 0.13, HISS's by 0.18 and r²SCAN's by 0.28. Differences within a host missed by 0.14 eV, which is 90% of their mean size, though those over 0.2 eV had the right sign in 93% of pairs. The only three in oxides (Ga₂O₃ and ZnO) were all about 0.4 eV too shallow (34 to 71% of their depth). HSE06's gaps of GaN and AlN are 8% too narrow, and the other hybrids' 5 to 16% too wide. Oxides' gaps may be further off.", "relaxation_energies": "Missed. 20 were too large by 0.17 eV on average (53% of the measured mean), as an offset and not a factor, and the other hybrids' were larger still. In GaN about 0.07 eV of that comes from how the measured ones are defined. Changes within a host were good to 28%, and those over 0.1 eV had the right sign in 96% of pairs. Ten phonon energies were 37% too low, largely as they leave out the ions beyond the cell.", "light": "Missed. All 16 energies were too low, by 0.45 eV on average (17%; DD-r²SCAN's missed by 12% and HISS's by 11%) and by up to 1.3 in ZnO, though changes over 0.2 eV within a host all had the right sign. Ten widths in GaN were within 11% on average, but their order was unreliable.", "cross_sections": "Missed badly. 30 of 44 got a value. The 16 that release under three times their relaxation energy were off by a median factor of 10, and by up to 10⁵. The other 14 were off by a median factor of about 6,000, and by up to 10¹⁰ or more, nearly all too low, as were all 7 at attractive centres.", "barriers": "Missed. The cross-sections' own had a value for only 11, which missed by 0.02 eV on average, or as much as their size. Of the 16 classical barriers on the curves, 8 were under 0.1 eV, and the rest were 0.12 to 2.3 eV. So a high barrier or a small cross-section here doesn't show that the real capture is slow."}, "known_error": "A random sample, of 69 levels of 25 defects, was repeated in HSE06 in a cell about twice as large, at one k-point. In gaps over 2 eV the levels moved by 0.3% of the gap on average, the relaxation energies by 1.5% of their mean and the barriers by 5% of theirs. In narrower gaps those were 1.3%, 7% and 27%, the last mostly in a few cases. Cross-sections typically moved under twofold, but at worst by over 10⁵ (in Ge). By the later, fuller set of those repeats, about one in nine distances between the minima, and one in seven Huang–Rhys factors, moved by 10% or more. Searching 26 crossings in all coordinates changed their barriers by about 20% of their mean, and lowered 5 by over 0.1 eV. In a small cell, VASP's HSE06 repeated 172 sums of the two relaxation energies to 0.3% of their mean in the wider gaps, and to 0.5% in the narrower. In one more it ended in another electronic state, and was 55% higher. A barrier that rests on an extended curve is rough. Searching 61 defects again, with three times the random moves, found a lower state at 7 of their 183 stable charges (4%).", "definitions": "Q is the mass-weighted distance along the straight line from the higher charge's minimum (x = 0) to the lower's (x = 1). A charge's relaxation energy is its energy at the other's structure above its own minimum. Its phonon energy is from the cell's curvature along Q about that minimum, and its Huang–Rhys factor counts the phonons in its relaxation. A barrier on the curves is the least classical energy at which the two states meet, with the carrier at its band's edge. Tunnelling or a crossing off the line can make a real activation energy far lower, and a repulsive centre's field adds to it. Marcus's is (released − λ)²/4λ, for the mean relaxation energy λ, where the two are within twofold. A capture is inverted if it releases more than the final charge's relaxation energy. Light's energies are vertical ones, between the level and that band's edge. They're given where they lie in the gap and both charges keep the carrier on the defect, and don't show that it glows. A width is at half height, for a Gaussian. It takes one vibration along the line for all those in the cell, and so is narrower than they would give wherever soft and stiff ones both take part. A cross-section is for direct capture by many phonons alone, into one final structure, and is the coefficient over √(3kT/m), with the density-of-states mass. It leaves out capture through excited or hydrogen-like states, other vibrations, Auger capture and light, so a real one can be far larger. The carrier is taken to be in its band, though many oxides trap holes by themselves. A host's atom between the sites, with an empty site beside it, has sometimes just swung aside by about 1 Å, with its bonds whole. A small v is a vacancy.", "notes_with_values_in_HSE06_unless_they_name_another_method": ["In this host HSE06 traps a hole with no defect, about 0.11 eV from its band's edge. So a defect binds one only by as much as its level is deeper than that.", "Some of these results are doubtful; see the notes after them."], "band_gap_eV": {"HSE06": 5.72, "DD-r²SCAN": 6.58, "HISS": 6.58, "r²SCAN": 4.59}, "level_above_valence_band_eV": {"HSE06": 1.98, "DD-r²SCAN": 2.28, "HISS": 2.61, "r²SCAN": 1.0}, "distance_between_the_minima_u½Å": {"HSE06": 3.7, "DD-r²SCAN": 3.67, "HISS": 3.67, "r²SCAN": 3.75}, "longest_move_of_an_atom_Å": {"HSE06": 0.39, "DD-r²SCAN": 0.39, "HISS": 0.4, "r²SCAN": 0.39}, "part_of_each_relaxation_energy_from_ions_beyond_the_cell_eV": 0.28, "states": [{"charge": 0, "net_spin_μB": 0, "structure_in_HSE06": "One Si lies 0.58 Å from a 7-fold site of Hf, with 5 O at 1.65 to 1.82 Å. One Ba lies 0.64 Å from a 7-fold site of Hf, with 9 O at 2.35 to 3.36 Å. One O lies between the sites, with 1 O at 1.43 Å, 1 Si at 1.79 Å, 2 Hf at 2.46 to 2.80 Å and 1 Ba at 2.73 Å. A 3-fold site of O is empty, 2.47 Å from the Si, 1.46 Å from the Ba and 1.29 Å from the O.", "relaxation_energy_eV": {"HSE06": 2.41, "DD-r²SCAN": 2.51, "HISS": 2.99, "r²SCAN": 1.49}, "phonon_energy_meV": {"HSE06": 60, "DD-r²SCAN": 60, "HISS": 65, "r²SCAN": 53}, "Huang_Rhys_factor": {"HSE06": 39.0, "DD-r²SCAN": 40.0, "HISS": 45.0, "r²SCAN": 26.0}}, {"charge": -1, "net_spin_μB": 1, "structure_in_HSE06": "One Si lies 0.49 Å from a 7-fold site of Hf, with 5 O at 1.66 to 1.86 Å. One Ba lies 0.58 Å from a 7-fold site of Hf, with 9 O at 2.35 to 3.36 Å. One O lies between the sites, with 1 Si at 1.70 Å, 3 O at 2.03 to 2.52 Å, 1 Hf at 2.30 Å and 1 Ba at 2.57 Å. A 3-fold site of O is empty, 2.37 Å from the Si, 1.54 Å from the Ba and 1.05 Å from the O.", "relaxation_is_a_rough_one_from_an_extended_curve_in": "HSE06, HISS and r²SCAN", "relaxation_energy_eV": {"HSE06": 4.02, "DD-r²SCAN": 4.17, "HISS": 4.44, "r²SCAN": 3.58}, "phonon_energy_meV": {"HSE06": 38, "DD-r²SCAN": 39, "HISS": 40, "r²SCAN": 35}, "Huang_Rhys_factor": {"HSE06": 100.0, "DD-r²SCAN": 100.0, "HISS": 110.0, "r²SCAN": 97.0}}], "electron_capture": {"reaction": "Ba_Hf–Si_Hf(0) + e⁻ → Ba_Hf–Si_Hf(-1)", "centre": "neutral", "energy_released_eV": {"HSE06": 3.74, "DD-r²SCAN": 4.3, "HISS": 3.97, "r²SCAN": 3.58}, "barrier_rests_on_an_extended_curve_in": "HSE06, HISS and r²SCAN", "barrier_on_the_curves_eV": {"HSE06": 0.01, "DD-r²SCAN": 0.0, "HISS": 0.01, "r²SCAN": "0.0 to 0.1, by where the extension begins"}, "Marcus's_barrier_eV": {"HSE06": 0.02, "DD-r²SCAN": 0.07, "HISS": 0.0}, "emitted_light_eV": {"DD-r²SCAN": 0.13}, "no_cross_section": "No usable electron–phonon coupling was obtained."}, "hole_capture": {"reaction": "Ba_Hf–Si_Hf(-1) + h⁺ → Ba_Hf–Si_Hf(0)", "centre": "attractive", "energy_released_eV": {"HSE06": 1.98, "DD-r²SCAN": 2.28, "HISS": 2.61, "r²SCAN": 1.0}, "barrier_rests_on_an_extended_curve_in": "r²SCAN", "barrier_on_the_curves_eV": {"HSE06": 0.05, "DD-r²SCAN": 0.02, "HISS": 0.03, "r²SCAN": "0.1 to 0.3, by where the extension begins"}, "Marcus's_barrier_eV": {"HSE06": 0.12, "DD-r²SCAN": 0.08, "HISS": 0.08}, "absorbed_light_that_frees_the_carrier_eV": {"DD-r²SCAN": 6.45}, "no_cross_section": "No usable electron–phonon coupling was obtained."}, "agreement_between_methods": {"the_level_lies": {"in the gap's lower half": "HSE06, DD-r²SCAN, HISS and r²SCAN"}, "the_lower_barrier_on_the_curves_is": {"neither, within 0.05 eV or both too high": "HSE06, DD-r²SCAN and HISS"}, "the_electron's_capture_is": {"not inverted": "HSE06 and HISS", "inverted": "DD-r²SCAN and r²SCAN"}, "the_hole's_capture_is": {"not inverted": "HSE06, DD-r²SCAN, HISS and r²SCAN"}, "range_of_λ_among_the_hybrids_as_percent_of_its_mean": 15}, "atoms_in_HSE06": {"orbital_that_takes_the_carrier": "By Löwdin's projections at x = 0.5 and one k-point, which can make like atoms differ, it has 42% on O1 (mostly p) and 42% on O2 (mostly p), and 1% on the half of the atoms that is furthest from the defect.", "bonds_and_near_distances_that_change_most_Å_from_0_to_-1": ["O2–O1 1.434 → 2.031", "Hf1–O1 2.465 → 2.302", "Ba1–O1 2.731 → 2.572", "Hf2–O1 2.801 → 2.951", "Hf3–O2 2.226 → 2.084", "Hf2–O2 2.284 → 2.150"], "columns": "atom | place at x = 0, in Å from the defect's middle | move to x = 1, in Å | moments at x = 0 and 1, in μB | Bader charges likewise", "nearest_atoms": ["Si1 | -0.80 -1.58 0.60 | 0.04 0.09 -0.04 | 0.00 0.01 | 3.29 3.29", "Ba1 | 1.46 1.19 0.09 | 0.06 0.03 0.02 | 0.00 0.02 | 1.57 1.57", "O1 | -0.91 -0.08 -0.38 | 0.26 0.02 0.01 | 0.00 0.42 | -0.85 -1.25", "O2 | -2.04 0.05 -1.26 | -0.30 0.12 -0.22 | 0.00 0.48 | -0.75 -1.05", "O3 | 0.75 -2.14 0.59 | 0.01 -0.01 0.03 | 0.00 0.01 | -1.54 -1.54", "O4 | -1.86 -2.50 1.56 | 0.02 0.04 -0.04 | 0.00 0.00 | -1.55 -1.54", "O5 | -1.51 -2.42 -0.83 | 0.00 0.04 -0.03 | 0.00 0.00 | -1.52 -1.51", "O6 | -0.25 -0.49 1.95 | 0.02 0.00 0.08 | 0.00 0.02 | -1.50 -1.48", "O7 | 0.84 3.39 0.66 | 0.00 0.02 0.01 | 0.00 0.00 | -1.33 -1.34", "O8 | 2.79 -0.15 1.55 | 0.02 -0.01 0.02 | 0.00 0.00 | -1.39 -1.39", "Hf1 | -0.53 1.22 -2.44 | -0.05 -0.11 0.08 | 0.00 -0.01 | 2.71 2.74", "O9 | 1.16 2.17 -2.24 | -0.06 0.00 0.05 | 0.00 0.00 | -1.34 -1.35", "O10 | 3.19 -0.16 -1.28 | 0.01 -0.01 -0.01 | 0.00 0.00 | -1.39 -1.39", "O11 | -2.72 0.19 1.52 | 0.03 -0.02 -0.02 | 0.00 0.00 | -1.37 -1.38", "Hf2 | -3.14 1.57 0.04 | 0.03 -0.04 -0.03 | 0.00 0.00 | 2.76 2.77", "Hf3 | -2.71 -1.53 -2.68 | -0.02 0.04 0.00 | 0.00 0.01 | 2.76 2.76"]}, "curves_in_HSE06": {"columns": "x | Q in u½Å | the cell's energy in eV above its own minimum, of Ba_Hf–Si_Hf(0) | of Ba_Hf–Si_Hf(-1). Brackets mark a point that the curve leaves out, as one charge's electrons are changing their state there or before it, and a dash one that wasn't obtained.", "points": ["-0.52 | -1.92 | 2.656 | –", "-0.41 | -1.51 | 1.446 | –", "-0.29 | -1.06 | 0.631 | –", "-0.19 | -0.70 | 0.243 | (4.111)", "0.00 | 0.00 | 0.000 | (3.702)", "0.25 | 0.92 | 0.281 | 1.960", "0.50 | 1.85 | 0.888 | 0.760", "0.75 | 2.77 | 1.563 | 0.166", "1.00 | 3.70 | 2.130 | 0.000", "1.22 | 4.52 | 2.500 | 0.105", "1.54 | 5.71 | (2.930) | 0.542", "1.92 | 7.12 | (3.507) | 1.328", "2.39 | 8.85 | – | 2.622"]}, "host_crystal": {"primitive_cell_Å": ["5.1136 0.0000 -0.0068", "0.0000 5.1816 0.0000", "-0.8647 0.0000 5.2237"], "supercell_matrix": [[-1, 2, -1], [1, 2, 1], [2, -1, -1]], "nearest_image_Å": 12.4, "means_over_directions_in_r²SCAN": {"optical_permittivity": 4.55, "static_permittivity": 17.6, "mean_longitudinal_optical_phonon_meV": 83}, "masses_of_one_band_and_valley_in_HSE06": {"electron": {"density_of_states": 1.6, "harmonic_mean": 1.3}, "hole": {"density_of_states": 3.1, "harmonic_mean": 2.7}}}, "notes_on_the_results": {"notes_with_values_in_HSE06_unless_they_name_another_method": ["At the other charge's structure Ba_Hf–Si_Hf(0) has a lower electronic state than the one whose values are given: by 0.41 eV in HSE06 (net spin 0 μB), 0.50 eV in DD-r²SCAN (net spin 2 μB), 0.49 eV in HISS (net spin 0 μB) and 0.33 eV in r²SCAN (net spin 2 μB).", "Ba_Hf–Si_Hf(-1) is never the lowest charge (a negative U), by at least 0.06 eV: 0 and -2 are equal at 1.92 eV from the valence band's edge.", "In r²SCAN the relaxation energy of Ba_Hf–Si_Hf(0) is from a calculated point that the curves leave out, where the carrier has partly spread. The extended curve passes above it, at 1.72 eV, since the spreading lowers that point and the extension can overshoot."]}, "run_times": ["HSE06 relaxation and search for lower electronic states in our DFT code, 3 runs (144 atoms): 35 to 46 s each on one H100.", "HSE06 in our DFT code: both charges' relaxations, the points of both curves, and the searches for lower electronic states (144 atoms): 266 s on one H100.", "HSE06 relaxation of the perfect supercell, and band edges in the primitive cell, in our DFT code (144 atoms): 19 s on one H200.", "HSE06 electron–phonon couplings with the band edges in our DFT code (144 atoms): 71 s on one H100.", "DD-r²SCAN in our DFT code: both charges' relaxations, the points of both curves, and the searches for lower electronic states (144 atoms): 377 s on one H100.", "DD-r²SCAN relaxation of the perfect supercell, and band edges in the primitive cell, in our DFT code (144 atoms): 17 s on one H200.", "HISS in our DFT code: both charges' relaxations, the points of both curves, and the searches for lower electronic states (144 atoms): 371 s on one H100.", "HISS relaxation of the perfect supercell, and band edges in the primitive cell, in our DFT code (144 atoms): 49 s on one H200.", "r²SCAN in our DFT code: both charges' relaxations, the points of both curves, and the searches for lower electronic states (144 atoms): 1,219 s on 32 vCPUs (Intel Xeon 6975P-C).", "r²SCAN relaxation of the perfect supercell, and band edges in the primitive cell, in our DFT code (144 atoms): 20 s on 32 vCPUs (AMD EPYC)."]}